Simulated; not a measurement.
{"formula": "Li2CrTc3O8", "space_group": "R3m", "property": "relaxed structure and formation energy", "method": {"name": "r²SCAN+U (U = 1 eV on Cr)", "program": "dft", "known_error": "On oxides and halides with a U in our tests, it missed measured formation enthalpies by 0.03 eV per atom and volumes by 1% on average. Its competing phases and elements may have used any of our builds. Put on one zero, their energies agreed within 0.13 meV per atom in nine of ten, but about one magnetic run in fifty ended in another state."}, "notes": ["A learned potential took the relaxation's first steps, and DFT finished it. No distortion of lower symmetry was looked for, except any that an order of spins or orbitals brings, so the crystal may be unstable against one.", "The hull is built from a list of measured and predicted phases of these elements, in the same method. Most of those were relaxed by a learned potential and then loosely by DFT, which in a few left the potential's cell as it was.", "The energies of the metals with a U, and of O₂, F₂ and Cl₂, each have a shift that is fitted to measured formation enthalpies.", "The density takes Tc's mass number as 98.", "A label such as Li1 counts that element's sites, in the structure's order.", "The formation energy is relative to bcc Li, Cr's fitted energy, hcp Tc and O₂'s fitted energy.", "Technetium has no stable isotope, so this crystal is radioactive.", "r²SCAN+U can choose the wrong magnetic order, or give one to a crystal that really has none."], "caution": "Some of these results are doubtful; see the notes after them.", "structure": {"cell": {"a": 5.671, "c": 15.478}, "sites": [["Li", "3a", 0, 0, 0], ["Li", "3a", 0, 0, 0.2522], ["Cr", "3a", 0, 0, 0.6112], ["Tc", "9b", 0.1865, 0.8135, 0.4545], ["O", "3a", 0, 0, 0.3908], ["O", "3a", 0, 0, 0.8772], ["O", "9b", 0.1513, 0.8487, 0.6978], ["O", "9b", 0.178, 0.822, 0.1964]], "relaxed_in": "r²SCAN+U (U = 1 eV on Cr)", "before_relaxation": {"source": "a guess, made by putting other elements into another crystal's structure, and relaxing or resizing it with learned potentials", "space_group": "Cm", "cell": {"a": 9.776, "b": 5.676, "c": 6.122, "beta": 122.7}, "sites": [["Li", "2a", 0, 0, 0], ["Li", "2a", 0.2531, 0, 0.7602], ["Cr", "2a", 0.6105, 0, 0.8331], ["Tc", "2a", 0.6403, 0, 0.3646], ["Tc", "4b", 0.3612, 0.2803, 0.3647], ["O", "2a", 0.3716, 0, 0.5873], ["O", "2a", 0.3885, 0, 0.1708], ["O", "2a", 0.8513, 0, 0.0985], ["O", "2a", 0.8785, 0, 0.6335], ["O", "4b", 0.1087, 0.2657, 0.5908], ["O", "4b", 0.1215, 0.2745, 0.0961]]}}, "values": {"formation_energy_eV_per_atom": -1.989, "energy_above_hull_meV_per_atom": 0, "band_gap_eV": 0.13, "gap_is_direct": false, "least_direct_gap_eV": 0.4, "density_g_per_cm3": 5.63, "volume_Å3_per_atom": 10.27, "magnetic_order": "ferromagnetic", "kind_of_order_is_decided_in_this_method": true, "net_moment_μB_per_formula_unit": 5.0, "dimensions_of_bonding": 3, "is_polar": true, "nearest_neighbours_Å": {"Li–O": 1.85, "Cr–O": 1.98, "Tc–O": 2.0}, "neighbours": {"Li1": "4 O (3 at 1.85 and 1 at 1.90 Å) [LiO₄ tetrahedron, angles 105 to 113°]", "Li2": "4 O (3 at 1.95 and 1 at 2.14 Å) [LiO₄ tetrahedron, angles 102 to 116°]", "Cr": "6 O (3 at 1.98 and 3 at 2.00 Å) [CrO₆ octahedron, angles 80 to 98°]", "Tc": "6 O at 2.00 to 2.08 Å and 2 Tc at 2.50 Å [TcO₆ octahedron, angles 79 to 103°]", "O1": "3 Tc at 2.08 Å and 1 Li at 2.14 Å", "O2": "1 Li at 1.90 Å and 3 Tc at 2.00 Å", "O3 and O4": "1 Li at 1.85 to 1.95 Å, 1 Cr at 1.98 to 2.00 Å and 2 Tc at 2.02 to 2.06 Å"}, "shortest_distances_of_other_pairs_Å": {"Cr–Tc": 3.04, "Li–Cr": 3.3, "Li–Tc": 3.41, "Li–Li": 3.51}, "lowest_mixture_of_other_formulas": [{"formula": "TcO2", "space_group": "P2_1/c", "share_of_atoms": 0.482, "formation_energy_eV_per_atom": -1.766, "structure_is_from": "the Materials Project"}, {"formula": "LiCrO2", "space_group": "R-3m", "share_of_atoms": 0.286, "formation_energy_eV_per_atom": -2.41, "structure_is_from": "the Materials Project"}, {"formula": "Li2TcO3", "space_group": "C2/m", "share_of_atoms": 0.214, "formation_energy_eV_per_atom": -2.091, "structure_is_from": "our own calculations"}, {"formula": "Tc", "share_of_atoms": 0.018}], "energy_above_that_mixture_meV_per_atom": -1}, "notes_on_the_results": {"notes": ["The crystal's relaxation began in space group Cm with 14 atoms in the primitive cell, and ended within 0.03 Å of the higher symmetry of space group R3m.", "Through its 4 O, each Li shares corners with 3 Cr and 9 Tc. Through its 6 O, Cr shares edges with 6 Tc, and corners with 6 Li. Through its 6 O, Tc shares edges with 2 Cr and 4 Tc, and corners with 6 Li.", "No other structure of this formula was found to lie lower.", "Occupations of the d shells' natural orbitals, out of 1 for each spin, with U = 1 eV on Cr: Cr, majority 0.98 × 3, 0.32 × 2 and minority 0.23 × 2, 0.09, 0.08 × 2.", "The electrons with a U may settle in several states, and this is the lowest that a search found in this cell.", "The band gap is indirect, from the zone-boundary point k = (0, 0, 1.5) to the zone-boundary point k = (0.5, 0, 0.5). Both edges of the gap belong to the minority spin. The least direct gap within one spin lies at the zone-boundary point k = (0, 0, 1.5). Here k is in the reciprocal axes of the conventional cell.", "The crystal has moments on Tc, which has no U, and in our tests on such compounds so narrow a gap in r²SCAN+U was typically a seventh of HSE06's."]}, "run_times": {"relaxation_and_ground_state": ["The learned potential PET-OMat, first guess at the structure, which DFT may not use (14 atoms): 12 s on 4 vCPUs (AMD EPYC).", "r²SCAN+U single point, 13 runs: from 9 s (14 atoms, 50 k-points, spin-polarised, light settings) to 41 s (14 atoms, 320 k-points, spin-polarised) on 4 vCPUs (Intel Xeon), summing to 4.7 min.", "r²SCAN+U single point, 8 runs (spin-polarised): from 9 s (28 atoms, 64 k-points, light settings) to 24 s (14 atoms, 700 k-points) on 16 vCPUs, summing to 1.7 min.", "r²SCAN+U search for the lowest filling of the orbitals, 2 runs (14 atoms, 16 k-points, spin-polarised, light settings): 12 to 23 s each on 4 vCPUs (Intel Xeon).", "r²SCAN+U relaxation, 6 runs (spin-polarised): from 45 s (14 atoms, 288 k-points, 10 steps) to 13 min (28 atoms, 144 k-points, 31 steps) on 16 vCPUs, summing to 37 min.", "r²SCAN+U single point with band energies, 2 runs (14 atoms, 320 k-points, spin-polarised): 7 s (bands at 8 k-points) and 18 s (bands at 98 k-points) on 16 vCPUs (AMD EPYC).", "Together these used 11 vCPU-hours."]}}